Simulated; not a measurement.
{"fragment": "CH3", "formula": "CH3", "covered_by": "dmbd*, 2 in the cell, or 1.3 a nm²", "abbreviations": {"dmbd": "2,3-dimethylbutadiene, C6H10"}, "face": "Ru(0001)", "about": "Part of a network of reactions for the thermal atomic layer deposition of Ru on itself. The slab was cut from the crystal at rev-vdW-DF2's lattice (a = 2.711, c = 4.276 Å), and is 6.4 Å thick, with its lowest 50% of atoms held. In rev-vdW-DF2's tests of this slab with Cl, CO and an adatom, a finer k-mesh than the energies' moved an energy of adsorption by up to 0.01 eV (0.5%), a wider cell (where the site was the same) by 0.01 eV (0.6%), and more held layers by 0.07 eV (3.3%), where the percentages are of those energies' mean size.", "method": "Plane-wave PAW DFT in our DFT code. rev-vdW-DF2 made the structures and vibrations, from starts that learned potentials proposed, and r²SCAN+rVV10, optB88-vdW and RPBE are single points on those structures. optB88-vdW is close kin to rev-vdW-DF2, so their agreement shows little. RPBE has no dispersion, so it binds large fragments too weakly, to the slab and to each other. A star marks what is adsorbed. Energies are electronic, with no zero-point energy unless they say so. PET-MAD ran with D3 dispersion. The slab is Ru100, with its lowest 50 atoms held, in a cell of 1.59 nm² by 25 Å, with a dipole correction. Its k-mesh is 2×2 shifted for structures and 3×3 shifted for energies, which are extrapolated from a Gaussian smearing of 0.2 eV. Each energy had a search for lower electronic states. rev-vdW-DF2's also tested for a magnet, and the other methods have spin only where it found one. In a bond or a structure the slab's atoms are marked (s) and the layer's (l), and z is from the slab's highest atom under the layer alone. Atoms count as bonded within 1.22 times the sum of their covalent radii plus 0.1 Å, and hollows of different stacking aren't told apart. Wavenumbers are with the slab held still, so by the reduced mass the stretch of a bond to one of its atoms is too low, by up to about half where that atom is much the lighter. The layer is held still too, so the stretch of a heavy atom's bond to one of its light atoms can be several times too low. The layer's copies are spectators, and whatever the equation names is added to them. Every structure has that same count, which stay whole on the slab but are arranged anew, and its energy is taken against the layer alone, as its own search arranged it, which needn't be the lowest way. What is added can squeeze the spectators into the rest of a small cell, which can cost more than on a wide face at this coverage. Only a metal atom that is added, bare or in a complex, may bond to spectators, and not if one of its ligands is their like. Any other bond to one counts as another species, and so as another step. Whether such a layer would form, or last at a process's temperature, isn't tested here.", "the_layer_alone_in_rev-vdW-DF2": {"copies_by_their_bonds": {"C to 1 Ru (×2); C to 2 Ru; C to 3 Ru; H to 1 Ru (×2)": 1, "C to 1 Ru (×3); C to 3 Ru": 1}}, "known_errors": ["Against 9 binding energies of H, O and small molecules on Ru, Rh and Ir, derived from measurements, the mean absolute error was 0.33 eV (29% of the mean size) in rev-vdW-DF2, 0.49 (43%) in r²SCAN+rVV10, 0.33 (29%) in optB88-vdW and 0.29 (25%) in RPBE. In rev-vdW-DF2, all of them were too strong. RPBE's error is mostly that of NH₃ and two alkanes, which it binds too weakly or not at all. In rev-vdW-DF2, 7 differences between them of over 0.2 eV (0.61 on average) were 25% off, and 100% had the right sign. So rev-vdW-DF2 missed our pass mark (0.2 eV and 25%, with differences under 50% off and 85% right in sign). Trends between faces are barely tested. No measured case had a halogen, a precursor or a large ligand, or was on Mo or a compound.", "That check is of clean faces. Among spectators only two values were checked, water's binding among O on Ru and CO's barrier to burning among O on Rh (with 0.44 of a layer, against the measured 0.5), and the mean absolute error was 0.18 eV (20% of the mean size) in rev-vdW-DF2, 0.33 (37%) in r²SCAN+rVV10, 0.18 (21%) in optB88-vdW and 0.27 (30%) in RPBE. These are too few for a pass.", "A lower arrangement may exist. A fragment that is no step's reactant has seldom had such a start.", "Of 161 random states and tops on covered faces, a search twice as long from another seed found one lower by over 0.1 eV for 29 (18%), by 1.12 eV at most, and only a higher one for 25. It found one for 1 of the 2 that had none.", "In 14 random cases with no spin in the narrower cells, VASP's r²SCAN+rVV10 gave the saddles' heights over their two ends within 0.008 eV of this program's on average (1.0% of their mean size), and 0.04 eV at worst."], "search": "The learned potential PET-MAD relaxed 73 starts, and then 32 changes to the lowest. Some were set aside, as a spectator broke up (6 starts); it bonded to a spectator (2 starts). Another learned potential relaxed the lowest again. DFT relaxed 4 of the proposed structures.", "reaction": "CH3(g) → CH3*", "its_energy_eV": {"covered": {"rev-vdW-DF2": -2.34, "r²SCAN+rVV10": -2.3, "optB88-vdW": -2.2, "RPBE": -1.63, "range": "0.71 eV, 34% of their mean size (0.14 eV without RPBE)", "signs": "agree"}, "clean": {"rev-vdW-DF2": -2.48, "r²SCAN+rVV10": -2.46, "optB88-vdW": -2.33, "RPBE": -1.78}}, "rise_from_the_clean_face_eV": {"rev-vdW-DF2": 0.14, "r²SCAN+rVV10": 0.16, "optB88-vdW": 0.13, "RPBE": 0.15, "range": "0.03 eV, 21% of their mean size (0.03 eV without RPBE)", "signs": "agree"}, "in_rev-vdW-DF2": {"bonded": "C to 3 Ru", "bonded_on_the_clean_face": "C to 3 Ru", "bonds_to_the_slab_Å": {"C1–Ru(s)": [2.27, 2.27, 2.28]}, "own_bonds_Å": {"C1–H2": 1.13, "C1–H3": 1.13, "C1–H4": 1.13}, "bader_charge_e": -0.32, "bader_charges_e": {"C1": -0.42, "H2": 0.03, "H3": 0.03, "H4": 0.03}, "work_function_eV": {"the_layer_alone": 4.05, "with_it": 3.9}, "wavenumbers_cm-1": "232 235 345 415 439 467 1169 1259 1265 2650 2699 2711", "to_the_nearest_spectators_Å": ["H3–H(l) 3.55", "H2–H(l) 3.95"], "structure_Å": "C1 0.00 0.00 1.57; H2 0.90 -0.52 2.00; H3 0.01 1.04 2.01; H4 -0.90 -0.52 2.01; Ru(s) -1.37 -0.79 -0.07; Ru(s) -0.01 1.57 -0.07; Ru(s) 1.35 -0.80 -0.07; H(l) -3.21 2.30 2.79; H(l) 4.78 -1.26 2.19"}, "notes": ["Some of the clean face's values are from a cell of another width."], "run_times": ["a search for a fragment's layers with the learned potential PET-MAD (212 atoms): 4,407 s on 16 vCPUs (AMD EPYC).", "anneals by molecular dynamics, and relaxations with a learned potential, and not DFT (132 atoms): 113 s on one shared H100.", "relaxations with a learned potential, and not DFT, 2 runs (132 to 136 atoms): 1 to 3 s each on one shared H100.", "rev-vdW-DF2 relaxation of a slab in our DFT code, 8 runs (132 to 136 atoms): 158 to 653 s each on 16 vCPUs (AMD EPYC, Intel Xeon).", "a run of our DFT code that needed more memory (132 atoms): 815 s on 16 vCPUs (AMD EPYC).", "rev-vdW-DF2 single point on a slab in our DFT code, with a search for lower electronic states (132 atoms): 463 s on 32 vCPUs (AMD EPYC).", "a search for a fragment's poses with the learned potential PET-MAD (104 atoms): 128 s on 16 vCPUs (AMD EPYC).", "a search for a fragment's poses among spectators with the learned potential PET-MAD (136 atoms): 531 s on 16 vCPUs (AMD EPYC).", "r²SCAN+rVV10 single point on a slab in our DFT code, with a search for lower electronic states, 2 runs (132 to 136 atoms): 349 to 621 s each on 16 vCPUs (AMD EPYC, Intel Xeon).", "optB88-vdW single point on a slab in our DFT code, with a search for lower electronic states, 2 runs (132 to 136 atoms): 102 to 244 s each on 16 vCPUs (AMD EPYC, Intel Xeon).", "RPBE single point on a slab in our DFT code, with a search for lower electronic states, 2 runs (132 to 136 atoms): 103 to 150 s each on 16 vCPUs (AMD EPYC, Intel Xeon).", "rev-vdW-DF2 single point on a slab in our DFT code, with a search for lower electronic states, 2 runs (132 to 136 atoms): 83 to 1,064 s each on 16 vCPUs (AMD EPYC, Intel Xeon).", "rev-vdW-DF2 force constants of an adsorbate by finite differences in our DFT code (136 atoms): 935 s on 16 vCPUs (AMD EPYC)."]}